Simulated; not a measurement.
{"formula": "Ba5Ga6O14", "space_group": "Cmc2_1", "property": "second-order optical susceptibility", "method": {"name": "r²SCAN perturbation theory to third order, for the electrons at low frequency with the ions held", "program": "The DFT code, with our own scripts for the figures over directions", "known_error": "In our tests on 17 crystals with gaps over 1.5 eV in r²SCAN, a main entry was typically 15% from the one measured with infrared light and at worst 3 times it, in NaNO₂, and small entries were far rougher."}, "notes": ["The response has local fields but no excitons, and keeps r²SCAN's own gap, which is about 3.5 eV on its k-mesh, though a mesh can miss the band edges.", "d is half of χ⁽²⁾, in Voigt's notation with x, y and z along a, b and c. Symmetry, and Kleinman's at low frequency, gives the entries that aren't listed, and all change sign in the inverted crystal.", "A powder's d is Kurtz and Perry's root mean square over orientations, which ignores phase matching. The largest d is a size, without its sign.", "Miller's ratio is the powder's d over the cube of the mean linear susceptibility.", "The remaining notes are on the crystal's structure and ground state.", "The gap in r²SCAN is typically 20 to 30% too narrow, by our tests."], "values": {"powder_d_pm_per_V": 0.15, "largest_d_with_pump_and_harmonic_polarised_alike_pm_per_V": 0.25, "light_polarised_for_that_d": "at θ = 58° from z and φ = 90° from x", "d_pm_per_V": {"d32": -0.23, "d33": 0.12, "d31": 0.08}, "refractive_indices_for_light_polarised": {"along a": 1.86, "along b": 1.842, "along c": 1.845}, "miller_ratio_pm_per_V": 0.011}, "structure": {"cell": {"a": 12.083, "b": 11.72, "c": 11.445}, "sites": [["Ba", "4a", 0, 0.0113, 0], ["Ba", "8b", 0.1433, 0.3345, 0.0407], ["Ba", "8b", 0.1539, 0.3652, 0.4706], ["Ga", "4a", 0, 0.1987, 0.2796], ["Ga", "4a", 0, 0.4922, 0.7584], ["Ga", "8b", 0.1364, 0.1545, 0.7362], ["Ga", "8b", 0.2413, 0.0959, 0.2573], ["O", "4a", 0, 0.1615, 0.6653], ["O", "4a", 0, 0.1936, 0.1234], ["O", "4a", 0, 0.355, 0.3132], ["O", "4a", 0, 0.494, 0.5995], ["O", "8b", 0.128, 0.4428, 0.8367], ["O", "8b", 0.127, 0.1434, 0.3569], ["O", "8b", 0.1504, 0.151, 0.8935], ["O", "8b", 0.2056, 0.0261, 0.6616], ["O", "8b", 0.2183, 0.2764, 0.6709]], "relaxed_in": "r²SCAN", "starting_structure": "a calculated one from the Materials Project"}, "ground_state": {"method": "r²SCAN", "program": "dft", "energy_above_hull_meV_per_atom": 42, "magnetic_order": "none"}, "run_times": {"this_property": ["r²SCAN DFPT Raman tensors and χ⁽²⁾ with their ground state (50 atoms, 2×2×2 k-mesh, 18-point k-mesh for the density and further k-points of its own for the field's response): 17 min on 16 vCPUs (Intel Xeon)."]}}